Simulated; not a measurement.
{"formula": "Ba2AsN2", "space_group": "C2/m", "property": "relaxed structure and formation energy", "method": {"name": "r²SCAN+rVV10", "program": "dft"}, "notes": ["A learned potential took the relaxation's first steps, and DFT finished it. No distortion of lower symmetry was looked for, except any that an order of spins or orbitals brings, so the crystal may be unstable against one.", "The hull is built from a list of measured and predicted phases of these elements, in the same method. Most of those were relaxed by a learned potential and then loosely by DFT, which in a few left the potential's cell as it was.", "The formation energy is relative to bcc Ba, grey As and N₂ molecules.", "Our list of phases has no other structure of this formula, so none was compared.", "Its gap is called direct or indirect in the zone of the magnetic cell, which is twice as large as the crystal's primitive cell and folds its bands.", "r²SCAN+rVV10 can choose the wrong magnetic order, or give one to a crystal that really has none."], "caution": "Some of these results are doubtful; see the notes after them.", "structure": {"cell": {"a": 7.978, "b": 4.958, "c": 7.324, "beta": 110.43}, "sites": [["Ba", "4i", 0.2639, 0, 0.7508], ["As", "2a", 0, 0, 0], ["N", "4h", 0, 0.3815, 0.5]], "relaxed_in": "r²SCAN+rVV10", "before_relaxation": {"source": "a calculated one from the Alexandria database", "space_group": "C2/c", "cell": {"a": 14.65, "b": 4.855, "c": 8.315, "beta": 102.1}, "sites": [["Ba", "8f", 0.1201, 0.2355, 0.1275], ["As", "4e", 0, 0.733, 0.25], ["N", "8f", 0.2373, 0.3413, 0.537]]}}, "values": {"formation_energy_eV_per_atom": -0.892, "energy_above_hull_meV_per_atom": 85, "cohesive_energy_eV_per_atom": 4.31, "band_gap_eV": 0.31, "gap_is_direct": false, "least_direct_gap_eV": 0.46, "density_g_per_cm3": 4.62, "volume_Å3_per_atom": 27.15, "magnetic_order": "antiferromagnetic", "kind_of_order_is_decided_in_this_method": true, "net_moment_μB_per_formula_unit": 0.0, "dimensions_of_bonding": 3, "is_polar": false, "nearest_neighbours_Å": {"N–N": 1.18, "Ba–N": 2.95, "Ba–As": 3.23}, "neighbours": {"Ba": "4 N (2 at 2.95 and 2 at 3.11 Å) and 3 As (1 at 3.23 and 2 at 3.26 Å)", "As": "6 Ba (2 at 3.23 and 4 at 3.26 Å)", "N": "1 N at 1.18 Å and 4 Ba (2 at 2.95 and 2 at 3.11 Å)"}, "lowest_mixture_of_other_formulas": [{"formula": "BaN2", "space_group": "C2/c", "share_of_atoms": 0.6, "formation_energy_eV_per_atom": -0.758, "structure_is_from": "the Materials Project"}, {"formula": "Ba5As4", "space_group": "Cmce", "share_of_atoms": 0.225, "formation_energy_eV_per_atom": -1.375, "structure_is_by_analogy": true}, {"formula": "Ba3As4", "space_group": "Fdd2", "share_of_atoms": 0.175, "formation_energy_eV_per_atom": -1.213, "structure_is_by_analogy": true}], "energy_above_that_mixture_meV_per_atom": 85}, "notes_on_the_results": {"notes": ["The crystal's relaxation moved far from the starting structure.", "The crystal's relaxation began in space group C2/c with 10 atoms in the primitive cell, and ended within 0.03 Å of the higher symmetry of space group C2/m.", "Through its 3 As and 4 N, Ba shares edges with 11 Ba, and corners with 5 Ba.", "In r²SCAN+rVV10, a gap as narrow as this crystal's is often half the real one, or less."], "on_the_method": {"known_error": "On compounds with a large volume per atom in our tests, it missed measured formation enthalpies by 0.06 eV per atom and volumes by 1.7% on average. Its competing phases and elements may have used any of our builds. Put on one zero, their energies agreed within 0.13 meV per atom in nine of ten, but about one magnetic run in fifty ended in another state."}}, "run_times": {"relaxation_and_ground_state": ["The learned potential PET-MAD, first guess at the structure, which DFT may not use (10 atoms): 10 s on 4 vCPUs (AMD EPYC).", "r²SCAN+rVV10 single point, 2 runs (10 atoms): 8 s (120 k-points, light settings) and 18 s (36 k-points, spin-polarised) on 4 vCPUs (AMD EPYC).", "r²SCAN+rVV10 single point, 9 runs: from 7 s (10 atoms, 120 k-points, spin-polarised, light settings) to 28 s (10 atoms, 360 k-points, spin-polarised) on 16 vCPUs (AMD EPYC), summing to 1.9 min.", "r²SCAN+rVV10 relaxation, 5 runs (10 atoms): from 21 s (160 k-points, spin-polarised, 2 steps) to 54 s (128 k-points, spin-polarised, 13 steps) on 16 vCPUs, summing to 2.6 min.", "r²SCAN+rVV10 single point with band energies, 3 runs (10 atoms, 160 k-points, spin-polarised): from 17 s (bands at 30 k-points) to 26 s (bands at 250 k-points) on 16 vCPUs, summing to 67 s.", "Together these used 92 vCPU-minutes."]}}